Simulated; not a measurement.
{"property": "binding energies and charge levels of a defect pair", "host": "monoclinic HfO₂", "formula": "HfO2", "space_group": "P2_1/c", "defect": "F on a site of O next to Mg on a site of Hf", "symbol": "F_O–Mg_Hf", "method": "The defects' values and the gaps are calculated by DFT, and not measured. The main ones are the hybrid HSE06's, with PBE0's and r²SCAN's beside them where those were obtained. The program is the DFT code, a plane-wave PAW code, at 420 eV, with one mean-value k-point in each supercell. In every functional the cell is held at r²SCAN's lattice, and the host's sites and the distances between them are r²SCAN's. At each charge r²SCAN relaxed many starts in the small cell (sites, bonds made or broken, spins and random moves), and the best of those in the main cell. HSE06 then relaxed the best few at the charges that might be stable, with further starts where a carrier might settle on one atom. PBE0, whose gap is wider, relaxed HSE06's lowest states again. Charged cells have Kumagai and Oba's correction (Phys. Rev. B 89, 195205), by our own code, with the static permittivity. Band edges are the perfect crystal's in the same functional, a hybrid's from a coarse mesh plus r²SCAN's change to a fine one, and they aren't shifted to the measured gap. As a check of the size, r²SCAN's lowest structures were relaxed again in the large cell. There is no spin–orbit coupling, dispersion term or vibrational energy. Each run's spin is collinear and fixed. Open shells with no net spin were tried only on dangling bonds in a covalent crystal, or where some moments had turned over by themselves. Holes on separate anions were mostly tried only with parallel spins, so their net spin is undecided.", "known_error": "Against 60 measured levels of pairs, most of them in Si and none a deep one in an oxide, this method's HSE06 missed by 0.09 eV on average and by at most 0.42, so close levels or spins may be in the wrong order, and 14 of the 60 came out metastable or at or beyond a band's edge. Against 18 measured binding energies HSE06 missed by 0.21 eV on average and by at most 0.74, nearly always binding too strongly. Other functionals' values weren't checked against measurements. Levels in wide-gap oxides and nitrides are probably less sure, since they move with the share of exact exchange. The large cell moved about 95% of r²SCAN's levels and bindings by 0.09 eV or less, though it tends to move a layered host's further. Searching 61 defects again, with three times the random moves, found a lower state in HSE06 for 5 of them, by 0.2 to 0.5 eV, and at 7 of 183 stable charges.", "definitions": "The two parts are nearest neighbours of their kinds of site, and an interstitial lies beside its partner or on an atom beside it. A binding energy is the separate parts' energy less the pair's, so it's positive where they attract. At a fixed charge the parts share it in the cheapest way that their counted states allow, which may leave a hole (h⁺) or an electron (e⁻) to the crystal. At a given Fermi level each has its own stable charge, and electrons come and go at that level. A neutral defect is the lowest of its neutral state and its charged ones with their carriers given to the crystal, at the band's edge or self-trapped. Each charge has the lowest sites, shape and spin that were found for it, so a level may join states on unlike sites. Levels are thermodynamic. Stable charges, structures and unlabelled values are HSE06's. A level at or just beyond an edge is of a localised state, and may lie inside the real gap, above all where HSE06's is too narrow. Another functional's values are for the same charges, from its own valence band, and may lie outside its own gap. They're left out where no such state was obtained in it, or its lowest isn't counted. A state isn't counted if a carrier has over 30% of its weight spread on the far half of the atoms, so shallow, hydrogen-like levels are missing, and such a donor or acceptor shows as charged across the gap. Nor is one in which the host breaks down at an extreme charge, by joining its anions with more holes than the parts bring or by further atoms leaving their sites, though most that have a milder charge's shape do count, as do most pairs with v_O at +2. Such states weren't searched in full. A state's energy is its cell's less the perfect cell's, with its electrons exchanged at the valence band's top and no reservoir for its atoms. Its nearest atoms are in Å from its middle. An atom's moment is the spin in its share of the cell, which can be a neighbour's dangling bond's. A small v is a vacancy.", "notes_with_values_in_HSE06_unless_they_name_another_method": ["Some of these results are doubtful; see the notes after them."], "band_gap_eV": {"HSE06": 5.69, "PBE0": 6.45, "r2SCAN": 4.59}, "binding_energies": {"at_fixed_charge": [{"reaction": "F_O(+1) + Mg_Hf(0) → F_O–Mg_Hf(+1)", "binding_eV": {"HSE06": 0.54, "PBE0": 0.54, "r2SCAN": 0.52, "r2SCAN_in_the_large_cell": 0.51}}, {"reaction": "F_O(+1) + Mg_Hf(-2) → F_O–Mg_Hf(-1)", "binding_eV": {"HSE06": 1.04, "PBE0": 1.04, "r2SCAN": 1.0, "r2SCAN_in_the_large_cell": 0.99}}], "by_fermi_level_in_HSE06": [{"fermi_level": "the host's own trapped hole's", "reaction": "F_O(+1) + Mg_Hf(+2) + 2 e⁻ → F_O–Mg_Hf(+1)", "doubt": "Undecided, since in HSE06 it would move by -0.5 eV with the rearranged states that aren't counted.", "binding_eV": {"HSE06": -0.01}}, {"fermi_level": "mid-gap", "reaction": "F_O(+1) + Mg_Hf(-2) → F_O–Mg_Hf(-1)", "binding_eV": {"HSE06": 1.04}}, {"fermi_level": "the conduction band's bottom", "reaction": "F_O(-1) + Mg_Hf(-2) → F_O–Mg_Hf(-1) + 2 e⁻", "binding_eV": {"HSE06": 0.83}}], "between_neutral_defects_in_HSE06": {"binding_eV": {"HSE06": 4.67}, "with_their_carriers_in_the_crystal": []}, "further_apart_in_r2SCAN": {"charge": -1, "about": "Some pairings beyond nearest neighbours, on the nearest pair's kinds of site, each relaxed once at its spin, with no search. A negative energy means that it's bound more strongly.", "pairings": [{"sites_apart_Å": 3.57, "energy_above_the_nearest_pair_eV": {"r2SCAN": 0.61}}, {"sites_apart_Å": 3.73, "energy_above_the_nearest_pair_eV": {"r2SCAN": 0.66}}, {"sites_apart_Å": 3.92, "energy_above_the_nearest_pair_eV": {"r2SCAN": 0.62}}, {"sites_apart_Å": 4.28, "energy_above_the_nearest_pair_eV": {"r2SCAN": 0.63}}, {"sites_apart_Å": 4.52, "energy_above_the_nearest_pair_eV": {"r2SCAN": 0.62}}, {"sites_apart_Å": 4.77, "energy_above_the_nearest_pair_eV": {"r2SCAN": 0.62}}, {"sites_apart_Å": 4.87, "energy_above_the_nearest_pair_eV": {"r2SCAN": 0.62}}, {"sites_apart_Å": 4.98, "energy_above_the_nearest_pair_eV": {"r2SCAN": 0.64}}]}}, "stable_charges_in_HSE06": [1, -1], "charge_transition_levels": [{"transition": "(+1/-1)", "above_valence_band_eV": {"HSE06": 1.07, "PBE0": 1.45, "r2SCAN": 0.24, "r2SCAN_in_the_large_cell": 0.24}, "below_conduction_band_in_HSE06_eV": 4.62}], "levels_of_metastable_charges_between": [{"transition": "(+1/0)", "above_valence_band_eV": {"HSE06": 1.4, "r2SCAN": 0.38}, "below_conduction_band_in_HSE06_eV": 4.29}, {"transition": "(0/-1)", "above_valence_band_eV": {"HSE06": 0.75, "r2SCAN": 0.1}, "below_conduction_band_in_HSE06_eV": 4.94}], "parts_alone": {"F_O": {"stable_charges_in_HSE06": [1, 0, -1], "charge_transition_levels": [{"transition": "(+1/0)", "above_valence_band_eV": {"HSE06": 5.53, "PBE0": 5.93}, "below_conduction_band_in_HSE06_eV": 0.16}, {"transition": "(0/-1)", "above_valence_band_eV": {"HSE06": 5.65, "PBE0": 6.05}, "below_conduction_band_in_HSE06_eV": 0.04}]}, "Mg_Hf": {"stable_charges_in_HSE06": [2, 1, 0, -2], "charge_transition_levels": [{"transition": "(+2/+1)", "above_valence_band_eV": {"HSE06": 0.16, "PBE0": 0.54}, "below_conduction_band_in_HSE06_eV": 5.53}, {"transition": "(+1/0)", "above_valence_band_eV": {"HSE06": 0.61, "PBE0": 0.99}, "below_conduction_band_in_HSE06_eV": 5.08}, {"transition": "(0/-2)", "above_valence_band_eV": {"HSE06": 1.32, "PBE0": 1.7, "r2SCAN": 0.48, "r2SCAN_in_the_large_cell": 0.48}, "below_conduction_band_in_HSE06_eV": 4.37}], "levels_of_metastable_charges_between": [{"transition": "(0/-1)", "above_valence_band_eV": {"HSE06": 1.61, "PBE0": 1.99, "r2SCAN": 0.58, "r2SCAN_in_the_large_cell": 0.6}, "below_conduction_band_in_HSE06_eV": 4.08}, {"transition": "(-1/-2)", "above_valence_band_eV": {"HSE06": 1.03, "PBE0": 1.42, "r2SCAN": 0.37, "r2SCAN_in_the_large_cell": 0.36}, "below_conduction_band_in_HSE06_eV": 4.66}]}}, "states": [{"method": "HSE06", "charge": 1, "stable_for_fermi_levels_eV": [0.0, 1.07], "net_spin_μB": 0, "structure": "One Mg lies on a 7-fold site of Hf, with 6 O at 2.03 to 2.26 Å and 1 F at 2.16 Å. One F lies on a 3-fold site of O, with 2 Hf at 2.15 to 2.23 Å, 1 Mg at 2.16 Å and 6 O at 2.50 to 2.76 Å. Those two atoms are 2.16 Å apart. Of the host's other atoms, these have drawn together: O–O from 2.79 to 1.46 Å. Of the host's other atoms, these have drawn apart: Hf–O from 2.14 to 3.06 Å.", "energy_eV": {"HSE06": 13560.262}, "of_which_Kumagai_Oba_correction_eV": -0.118, "nearest_atoms": ["Mg -0.94 0.50 -0.16", "F 0.94 -0.50 0.16", "O -1.42 -0.87 -1.57", "O 0.41 2.04 0.00", "O -1.84 -0.93 1.09", "O -2.30 1.77 0.92", "Hf 2.22 -2.04 -0.62", "O -1.77 1.73 -1.79", "Hf 1.83 0.21 2.07", "O 0.29 1.60 1.39", "O 3.23 -0.93 1.05", "O 0.52 -1.17 2.75", "O 1.42 -1.28 -2.41", "O 0.46 -3.03 -0.83"], "next_state_found": {"method": "HSE06", "higher_by_eV": {"HSE06": 0.07}, "net_spin_μB": 0, "structure": "One O lies between the sites, with 1 O at 1.45 Å and 2 Hf at 2.10 to 2.26 Å. One Mg lies on a 7-fold site of Hf, with 5 O at 2.00 to 2.26 Å and 1 F at 2.16 Å. One F lies on a 3-fold site of O, with 2 Hf at 2.14 to 2.31 Å, 1 Mg at 2.16 Å and 4 O at 2.55 to 2.77 Å. A 3-fold site of O is empty, 1.00 Å from the O, 2.32 Å from the Mg and 2.67 Å from the F."}}, {"method": "HSE06", "charge": 0, "stable_for_fermi_levels_eV": null, "net_spin_μB": 1, "structure": "One Mg lies on a 7-fold site of Hf, with 1 F at 2.07 Å and 6 O at 2.12 to 2.40 Å. One F lies on a 3-fold site of O, with 1 Mg at 2.07 Å, 2 Hf at 2.14 to 2.24 Å and 6 O at 2.48 to 2.76 Å. Those two atoms are 2.07 Å apart. Its largest moments, in μB, are 0.86 on O.", "energy_eV": {"HSE06": 13561.657}, "of_which_Kumagai_Oba_correction_eV": 0}, {"method": "HSE06", "charge": -1, "stable_for_fermi_levels_eV": [1.07, 5.69], "net_spin_μB": 0, "structure": "One Mg lies on a 7-fold site of Hf, with 6 O at 2.01 to 2.48 Å and 1 F at 2.20 Å. One F lies on a 3-fold site of O, with 2 Hf at 2.13 to 2.23 Å, 1 Mg at 2.20 Å and 3 O at 2.54 to 2.75 Å. Those two atoms are 2.20 Å apart.", "energy_eV": {"HSE06": 13562.404}, "of_which_Kumagai_Oba_correction_eV": 0.296, "nearest_atoms": ["Mg -0.61 -0.82 0.41", "F 0.61 0.82 -0.41", "O 1.17 -1.75 0.58", "O 0.18 0.03 2.19", "Hf 2.38 1.97 -0.14", "O -1.72 -2.26 1.52", "O -1.28 -2.15 -1.14", "Hf -0.21 1.51 -2.37", "O -2.21 0.46 1.30", "O -1.72 0.45 -1.41", "O 1.55 2.57 -1.99", "O 1.01 0.01 -3.02", "O 1.12 3.39 0.58", "O 2.97 0.48 1.25", "O 3.38 0.39 -1.35", "O -1.22 3.04 -1.12"], "next_state_found": {"method": "HSE06", "higher_by_eV": {"HSE06": 0.08}, "net_spin_μB": 0, "structure": "One F lies on a 3-fold site of O, with 1 Mg at 2.08 Å, 2 Hf at 2.14 to 2.24 Å and 5 O at 2.48 to 2.78 Å. One Mg lies on a 7-fold site of Hf, with 6 O at 2.06 to 2.35 Å and 1 F at 2.08 Å. Those two atoms are 2.08 Å apart."}}, {"method": "HSE06", "charge": -2, "stable_for_fermi_levels_eV": null, "net_spin_μB": 1, "structure": "One F lies on a 3-fold site of O, with 1 Mg at 2.19 Å, 2 Hf at 2.19 to 2.20 Å and 6 O at 2.53 to 2.84 Å. One Mg lies on a 7-fold site of Hf, with 6 O at 2.01 to 2.47 Å and 1 F at 2.19 Å. Those two atoms are 2.19 Å apart. Its largest moments, in μB, are 0.27 on Hf.", "energy_eV": {"HSE06": 13568.221}, "of_which_Kumagai_Oba_correction_eV": 0.721}, {"method": "HSE06", "charge": -3, "stable_for_fermi_levels_eV": null, "net_spin_μB": 0, "structure": "One F lies on a 3-fold site of O, with 1 Mg at 2.17 Å, 2 Hf at 2.18 to 2.26 Å and 5 O at 2.53 to 2.78 Å. One Mg lies on a 7-fold site of Hf, with 6 O at 2.01 to 2.48 Å and 1 F at 2.17 Å. Those two atoms are 2.17 Å apart.", "energy_eV": {"HSE06": 13574.127}, "of_which_Kumagai_Oba_correction_eV": 1.313}, {"method": "HSE06", "charge": -4, "stable_for_fermi_levels_eV": null, "net_spin_μB": 1, "structure": "One F lies on a 3-fold site of O, with 2 Hf at 2.14 to 2.15 Å, 1 Mg at 2.20 Å and 4 O at 2.54 to 2.68 Å. One Mg lies on a 7-fold site of Hf, with 6 O at 2.03 to 2.46 Å and 1 F at 2.20 Å. Those two atoms are 2.20 Å apart. Its largest moments, in μB, are 0.26 on Hf and 0.20 on Hf.", "energy_eV": {"HSE06": 13580.451}, "of_which_Kumagai_Oba_correction_eV": 2.057}, {"method": "HSE06", "charge": -5, "stable_for_fermi_levels_eV": null, "net_spin_μB": 0, "structure": "One F lies 0.32 Å from a 3-fold site of O, with 1 Mg at 1.99 Å, 2 Hf at 2.13 to 2.33 Å and 4 O at 2.55 to 2.66 Å. One Mg lies on a 7-fold site of Hf, with 1 F at 1.99 Å and 6 O at 2.06 to 2.45 Å. Those two atoms are 1.99 Å apart.", "energy_eV": {"HSE06": 13586.562}, "of_which_Kumagai_Oba_correction_eV": 2.942}], "search": {"charges_tried": [-5, -4, -3, -2, -1, 0, 1, 2], "r2SCAN_relaxations_in_the_small_cell": 444, "r2SCAN_relaxations_in_the_main_cell": 34, "HSE06_relaxations": 35}, "host_crystal": {"lattice": "relaxed in r²SCAN", "primitive_cell_Å": ["5.1140 0.0000 -0.0063", "0.0000 5.1815 0.0000", "-0.8642 0.0000 5.2243"], "atoms_Å": ["Hf 0.8923 0.2168 1.5230", "Hf 3.3574 4.9648 3.6950", "Hf 3.7896 2.8075 1.0828", "Hf 0.4602 2.3740 4.1351", "O -0.1845 3.8465 2.7241", "O 4.4343 1.3350 2.4938", "O 4.0022 1.2557 5.1060", "O 0.2476 3.9258 0.1120", "O 1.6318 0.8613 3.4243", "O 2.6180 4.3202 1.7937", "O 2.1859 3.4521 4.4058", "O 2.0639 1.7294 0.8121"], "static_permittivity_in_r2SCAN_xx_yy_zz": [19.8, 18.3, 15.0], "supercells": {"small": {"atoms": 96, "nearest_image_Å": 10.6}, "main": {"atoms": 144, "nearest_image_Å": 12.4, "matrix": [[-1, 2, -1], [1, 2, 1], [2, -1, -1]], "k_point": [0.23, -0.23, -0.208]}, "large": {"atoms": 288, "nearest_image_Å": 15.9}}}, "notes_on_the_results": {"notes_with_values_in_HSE06_unless_they_name_another_method": ["F_O–Mg_Hf(+1) has more bonds between the host's anions than at -1, so its further holes may be held by the rearranged host as much as by the defect.", "F_O–Mg_Hf(+2) has a state in which atoms of the host have joined or left their sites to take the further holes, which isn't counted. It would lie under the less positive charges for a Fermi level below 0.47 eV.", "As the cell gives it, F_O would also take the charge -2 within 0.3 eV of the conduction band. That isn't counted, as those electrons may be the host's own, and so may those of any level as near to that band.", "Mg_Hf(+2) has more bonds between the host's anions than at -2, so its further holes may be held by the rearranged host as much as by the defect.", "Mg_Hf(+1) has more bonds between the host's anions than at -2, so its further holes may be held by the rearranged host as much as by the defect.", "Mg_Hf(+1) has a state in which atoms of the host have joined or left their sites to take the further holes, which isn't counted. It would lie under the less positive charges for a Fermi level below 0.79 eV. The state that is given lies 0.19 eV above it.", "Mg_Hf(+2) has a state in which atoms of the host have joined or left their sites to take the further holes, which isn't counted. It would lie under the less positive charges for a Fermi level below 0.81 eV. The state that is given lies 0.86 eV above it.", "In HSE06 the host traps a hole by itself, 0.10 eV from the band's edge, so a further one that a defect holds no more than 0.05 eV deeper isn't counted."]}, "run_times": ["search of many r²SCAN relaxations, four at a time, in the small cell, 12 runs (96 atoms): 1,695 to 3,775 s each on 16 vCPUs (AMD EPYC).", "r²SCAN relaxation, in the main cell, 43 runs: 79 to 592 s each on 8 vCPUs (AMD EPYC).", "HSE06 band edges, in the primitive cell (12 atoms): 17 s on 32 vCPUs (AMD EPYC).", "r²SCAN band edges, in the primitive cell, 2 runs (12 atoms): 8 to 42 s each on 32 vCPUs (AMD EPYC).", "HSE06 relaxation, in the main cell, 36 runs: 7 to 44 s each on one H100.", "r²SCAN relaxation, in the large cell: 94 s on 32 vCPUs (AMD EPYC).", "r²SCAN relaxation, in the large cell, 4 runs: 7 to 22 s each on one H100.", "PBE0 relaxation, in the main cell, 5 runs: 7 to 18 s each on one H100.", "PBE0 band edges, in the primitive cell (12 atoms): 15 s on 32 vCPUs (AMD EPYC)."]}